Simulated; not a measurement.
{"formula": "Ca3Pd2Sb2", "space_group": "Pbcm", "property": "orbital make-up of the electronic states", "method": {"name": "r²SCAN, with Löwdin's projections of the states", "program": "our DFT code", "known_error": "In our tests on 61 crystals, our DFT code and VASP agreed within 0.05 eV on a centre and 1 point on a share nine times in ten, but another choice of orbitals often changes a share by 10 to 60% of itself, and typically moves a centre by 0.1 eV, or by 0.3 for an early metal's d and 0.7 for a metal's p."}, "notes": ["Our DFT code projects the states on free atoms' orbitals, made orthogonal by Löwdin's method, and our own script averages over energy, so counts and shares are approximate.", "A shell's centre is the mean energy of the middle 80% of its filled states, over all its element's atoms, and its marks are the means around their 10% and 90% points. Its count includes its share of the bonds, so a formally empty shell has one too.", "Energies are from the Fermi level, and states are counted down to −12 eV, or −17 for Sb 5s and Sb 5p. A shell may have gaps between its marks, so its centre is a mean and needn't be a level. Weight in a distant band can pull a mark far out, and the centre too.", "Densities of states are of both spins, and are converged to about 5%, except beside narrow peaks and in dips. Those at the Fermi level are averaged over about 0.1 eV, so beside a steep edge they take in its tail.", "The rest of the states lies in shells that aren't named, such as most elements' outer s, or in no orbital, as between the atoms. Most metals' empty p shells aren't projected on, so their neighbours' counts and shares take in part of that weight.", "The empty d shell of Ca is projected on for the shares, and not for the counts.", "The d shell of Ca is wide enough to take in part of the neighbours' states, so its weight at the Fermi level can be too high.", "These states are calculated without spin–orbit coupling, which would split Sb 5p."], "caution": "The crystal's structure or ground state is in some doubt; see the notes after the results.", "structure": {"cell": {"a": 5.765, "b": 8.535, "c": 13.853}, "sites": [["Ca", "4d", 0.1456, 0.2372, 0.25], ["Ca", "8e", 0.3532, 0.6026, 0.0995], ["Pd", "8e", 0.1141, 0.5423, 0.5892], ["Sb", "4c", 0.1853, 0.25, 0], ["Sb", "4d", 0.3547, 0.8895, 0.25]], "relaxed_in": "r²SCAN", "starting_structure": "a calculated one from the Alexandria database"}, "values": {"filled_shells": {"Pd 4d": {"electrons_per_atom": 9.6, "centre_eV": -3.33, "lower_mark_eV": -4.5, "upper_mark_eV": -2.1}, "Sb 5s": {"electrons_per_atom": 1.7, "centre_eV": -10.01, "lower_mark_eV": -10.4, "upper_mark_eV": -6.7}, "Sb 5p": {"electrons_per_atom": 4.5, "centre_eV": -3.06, "lower_mark_eV": -4.9, "upper_mark_eV": -0.9}}, "states_at_the_fermi_level_per_eV_per_atom": 0.19, "mean_states_per_eV_per_atom_in_ranges_from_the_fermi_level": {"−1.5 to 0 eV": 0.31, "−0.3 to 0 eV": 0.18, "0 to 0.3 eV": 0.34, "0 to 1.5 eV": 0.57}, "shares_at_the_fermi_level_percent": {"Ca 3d": 33, "Sb 5p": 22, "Pd 4d": 17, "Sb 5s": 1, "the rest": 26}, "states_at_the_fermi_level_per_eV_per_atom_of_its_element": {"Ca 3d": 0.15, "Pd 4d": 0.11, "Sb 5s": 0.008, "Sb 5p": 0.15}}, "ground_state": {"method": "r²SCAN", "program": "our DFT code", "energy_above_hull_meV_per_atom": 6, "magnetic_order": "none"}, "notes_on_the_results": {"notes": ["Within 1.5 eV of the Fermi level the density of states, per eV and atom and averaged over about 0.1 eV, is highest (0.85) at +1.15 eV. Within 1.5 eV of the Fermi level it is lowest (0.17) at −0.25 eV.", "The remaining notes are on the crystal's structure and ground state.", "The ground state's bands, in r²SCAN, touch or overlap only slightly, and that functional can close a real gap."]}, "run_times": {"this_property": ["Our DFT code, r²SCAN single point with density of states, 2 runs (28 atoms, 72 k-points, 480-point k-mesh for the density of states): 7.5 to 8.9 min each on 16 vCPUs (Intel Xeon).", "Of these, the runs added for the analysis of the shells (methods run: r²SCAN) used 2.0 vCPU-hours.", "Of these, the runs added for the analysis of the Fermi level (methods run: r²SCAN) used 2.4 vCPU-hours.", "A calculation may also rest on runs that weren't added for it."]}}